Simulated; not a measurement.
{"formula": "Ca2Ta2O7", "space_group": "Fd-3m", "property": "electronic permittivity and Born charges", "method": {"name": "HSE06 perturbation theory, with the ions held, on the structure from r²SCAN", "program": "dft", "known_error": "In our tests of HSE06 on 19 crystals without moments, the electronic permittivity was typically 2% from the measured one, and at worst 35% too low."}, "notes": ["The indices and the reflectance, at normal incidence, hold well below the gap and above the vibrations, and the polarisability is by Clausius and Mossotti's relation.", "Tensors have x along a and y in the plane of a and b, and a Born tensor is that of the atom at its site's listed position, with a row for each direction of the field. An element's sites are numbered in the structure's order.", "The structure's stability wasn't tested in HSE06.", "The values leave out spin–orbit coupling.", "The remaining notes are on the crystal's structure and ground state.", "A real form can lie above another if it is made at high pressure or temperature. DFT can also misrank two forms, as r²SCAN puts rutile above anatase, and hcp Co above bcc.", "The gap in r²SCAN is typically 20 to 30% too narrow, by our tests."], "values": {"electronic_permittivity": 4.13, "refractive_index": 2.03, "principal_refractive_indices": [2.032, 2.032, 2.032], "birefringence": 0.0, "reflectance_below_the_gap": 0.116, "electronic_polarisability_Å3_per_formula_unit": 17.3, "electronic_permittivity_tensor": [[4.13, 0, 0], [0, 4.13, 0], [0, 0, 4.13]], "born_charges_e": [{"site": "Ca", "mean": 2.43, "tensor": [[2.43, 0.12, 0.12], [0.12, 2.43, 0.12], [0.12, 0.12, 2.43]]}, {"site": "Ta", "mean": 7.51, "tensor": [[7.51, 0.61, 0.61], [0.61, 7.51, 0.61], [0.61, 0.61, 7.51]]}, {"site": "O1", "mean": -2.34}, {"site": "O2", "mean": -2.92, "tensor": [[-1.91, 0, 0], [0, -3.43, -2.03], [0, -2.03, -3.43]]}]}, "structure": {"origin_choice": 2, "cell": {"a": 10.432}, "sites": [["Ca", "16c", 0, 0, 0], ["Ta", "16d", 0.5, 0.5, 0.5], ["O", "8a", 0.125, 0.125, 0.125], ["O", "48f", 0.4326, 0.125, 0.125]], "relaxed_in": "r²SCAN", "starting_structure": "a measured one from the Crystallography Open Database"}, "ground_state": {"method": "r²SCAN", "program": "dft", "energy_above_hull_meV_per_atom": 15, "magnetic_order": "none"}, "notes_on_the_results": {"notes": ["The remaining notes are on the crystal's structure and ground state.", "The crystal lies 15 meV per atom above another structure of this formula, one built by analogy with a form of Ca₂Nb₂O₇, in space group P2_1."]}, "run_times": {"this_property": ["HSE06 single point (22 atoms, 16 k-points): 32 s on 16 vCPUs (Intel Xeon).", "HSE06 DFPT permittivity and Born charges with their ground state (22 atoms, 16 k-points): 3.6 min on 16 vCPUs (Intel Xeon).", "Together these used 66 vCPU-minutes."]}}